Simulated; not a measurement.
{"material": "amorphous SiO₂/largely crystalline HfO₂ with an oxide layer of 75% Dy and 25% Al", "family": "dipole layers between amorphous silica and largely crystalline hafnia", "design": {"dopant": "Dy", "codopant": "Al", "share": 25}, "added_cations_1e14_per_cm2": {"Al": 1.81, "Dy": 5.44}, "method": "Learned potentials made this structure. NEP89 quenched the two films, and PET-MAD relaxed them, and then, with every mass set to 25 u, melted the middle of the stack at 5000 K, held it at 3200 K for 4.5 ps, cooled it to 1400 K in 9 ps and then to 100 K, and relaxed it. r²SCAN in our DFT code at 500 eV (PAW, Γ point, dipole correction) then relaxed it for up to 12 steps, towards 0.12 eV/Å. Atoms tagged 0 stayed where the potentials put them, and those tagged 2 moved as one body. The undoped stacks' and crystalline oxides' values were calculated beforehand in our DFT code, with the same PAW files. A threshold shift is the vacuum step of a blank, which is the same stack with a layer of HfO₂, less this stack's. The learned potential is poor for open 4f shells, so it melted Y in place of Dy, and only the DFT relaxation tells the two apart. There Dy is trivalent, with its 4f electrons held in the core, so their levels are left out of the gap.", "check_against_measurements": "This method missed its check: for six elements, differences between mean shifts were 0.32 V off, where 0.25 was allowed and predicting no change gives 0.44. That supports a large change's direction, and not its size. The other quantities are unchecked. Measured with Al alone, in other stacks: +40 mV for each 10¹⁴/cm² (Suarez-Segovia et al., IEEE Electron Device Letters), and +0.12 V for 0.56 nm of its oxide (Zheng et al., IEEE Transactions on Electron Devices, 2022). Measured with Dy alone, in other stacks: about −0.25 V from a 1 nm cap, of which an unknown share reached the interface (Van Elshocht et al., Journal of Vacuum Science and Technology B 27, 209, 2009).", "limits": "There is no silicon channel, gate metal or fixed charge, and the layer was put at the interface by hand. The potentials have no explicit long-range electrostatics. PET-MAD's energies favour large dipoles more than r²SCAN's do, so it probably exaggerates differences between layers. The slab's free faces can set its gap. The melt's height is fixed by an assumed volume for each oxide, which the added thickness mostly repeats.", "note": "This is one small glass. Its step scatters from glass to glass by 0.6 to 1.2 V, depending on the layer, so only the mean of many is a prediction. A state's shares are as our DFT code divides it among the atoms, and another division would give other shares.", "caution": "Some of these results are doubtful; see the notes after them.", "zero_of_the_shifts": "The blank only adds HfO₂ to HfO₂, which should shift nothing, yet its vacuum step lies 0.26 ± 0.05 V from that of the stack with no layer, for an unknown cause. So the zero of these shifts is unsure by about that much, and those from the blank were mostly more negative than the measured ones.", "threshold_shift_of_all_cells_V": {"mean": -0.287, "standard_error": 0.082, "cells": 128, "mean_from_the_stack_with_no_layer": -0.023}, "r2SCAN": {"vacuum_step_hafnia_less_silica_eV": -1.059, "slab_gap_eV": 3.921, "highest_filled_state_shares": {"O": 0.95, "Si": 0.0, "Hf": 0.03, "Dy": 0.01, "Al": 0.02}, "lowest_empty_state_shares": {"O": 0.4, "Si": 0.0, "Hf": 0.59, "Dy": 0.01, "Al": 0.0}, "threshold_shift_V": -0.485, "largest_force_left_eV_per_angstrom": 0.113, "dopants": {"Al": {"effective_coordination_number": 4.25, "oxygen_bond_angstrom": 1.792, "share_of_its_oxygens_on_Si": 0.78, "share_of_its_oxygens_on_Hf": 0.11}, "Dy": {"effective_coordination_number": 5.92, "oxygen_bond_angstrom": 2.303, "share_of_its_oxygens_on_Si": 0.55, "share_of_its_oxygens_on_Hf": 0.55}}, "Si_O_Si_bridges": 40, "oxygens_on_one_Si": 16, "O_O_bonds": 0}, "structure_from_the_learned_potentials": {"cell_angstrom": [10.5, 10.5, 29.0], "elements": "O Si Si Si O O O Si O O O O O O O Si O O Si Si O O Si O O Si O O Si O Si O Si O Si O O O Si O O O O O Si Si O O O Si O O O O Si O O Si O O O O O Si O Si O Si Si Si O O O O O Hf O Hf O O Hf Hf Hf Hf Hf O O O Hf O O O O Hf O Hf O O O O O O O O O O O O O Hf O Hf Hf O Hf Hf O O O O Hf Hf O O O Hf O O Hf O Hf Hf Hf O O O Hf O O O O Hf O O O Dy Dy O O O O O Dy Al Dy O O Al O O O Dy Dy O", "tags": "11101010011010101100010010001110100001111110111101101010100001010011101011112111111121212122222122121222122212212221111121112221112222112212212111111111111111111111", "positions_angstrom": [[0.067, 10.02, 12.211], [6.59, 8.594, 10.447], [1.119, 9.97, 10.936], [6.634, 8.382, 7.448], [5.082, 0.9, 12.895], [3.826, 2.789, 8.762], [8.002, 8.429, 11.327], [9.465, 2.589, 8.215], [0.504, 2.255, 7.751], [8.273, 5.054, 13.536], [0.388, 8.779, 10.152], [0.215, 10.23, 7.709], [5.999, 7.025, 10.288], [9.564, 5.928, 6.028], [5.308, 9.226, 11.141], [0.152, 10.073, 6.073], [1.16, 8.722, 15.253], [6.697, 2.205, 11.087], [8.408, 1.641, 5.778], [4.251, 2.934, 7.223], [5.741, 6.997, 7.449], [4.138, 10.11, 15.667], [5.97, 5.375, 7.37], [7.142, 5.053, 6.306], [6.965, 4.825, 11.342], [5.689, 0.572, 6.04], [8.088, 7.968, 6.904], [10.138, 7.206, 8.338], [8.316, 1.972, 11.185], [2.364, 6.252, 12.271], [6.027, 5.41, 10.207], [8.391, 1.663, 7.413], [3.602, 3.636, 10.175], [6.766, 9.087, 8.89], [2.854, 0.858, 6.086], [1.548, 0.157, 5.414], [4.211, 0.313, 5.37], [1.178, 0.777, 9.953], [0.775, 7.348, 9.484], [8.831, 2.489, 12.616], [4.426, 5.084, 10.33], [10.198, 6.637, 14.061], [2.097, 4.122, 10.518], [4.683, 4.481, 6.923], [9.928, 5.112, 13.684], [4.617, 8.722, 14.95], [5.963, 3.444, 13.313], [9.127, 2.438, 9.826], [3.076, 2.492, 6.161], [3.062, 0.793, 15.314], [2.38, 7.353, 9.364], [6.43, 4.784, 8.806], [0.367, 6.131, 10.481], [9.149, 4.119, 7.819], [6.736, 4.864, 12.953], [2.651, 0.53, 7.696], [2.634, 9.648, 11.408], [9.586, 7.378, 6.805], [9.504, 0.503, 5.38], [8.792, 3.213, 5.38], [6.974, 1.133, 5.19], [4.163, 2.738, 11.38], [6.045, 9.573, 6.535], [5.5, 2.26, 12.184], [5.433, 1.809, 7.077], [8.686, 4.574, 6.325], [8.374, 0.344, 11.19], [8.928, 9.619, 12.044], [1.346, 5.272, 11.426], [1.196, 0.878, 8.33], [8.759, 9.322, 13.64], [10.424, 8.464, 5.908], [8.66, 2.386, 20.024], [7.934, 9.692, 18.778], [0.009, 0.161, 18.908], [10.1, 3.757, 19.568], [10.132, 1.228, 21.995], [1.624, 1.241, 18.452], [5.66, 8.528, 17.84], [1.825, 0.814, 16.423], [4.906, 6.472, 17.454], [9.96, 8.995, 19.64], [1.264, 6.289, 17.959], [8.61, 6.379, 18.186], [6.632, 5.007, 23.384], [4.538, 5.102, 19.037], [4.883, 8.959, 23.748], [4.91, 2.813, 20.196], [4.883, 7.591, 22.278], [0.346, 4.558, 12.472], [3.127, 3.756, 21.798], [6.631, 6.475, 21.989], [10.135, 3.756, 21.801], [10.131, 5.005, 23.386], [3.129, 1.227, 21.992], [7.094, 9.514, 16.718], [4.878, 3.71, 23.748], [1.384, 8.956, 23.75], [10.038, 5.088, 17.79], [10.13, 6.475, 21.993], [3.041, 10.487, 19.041], [1.383, 3.709, 23.76], [1.38, 0.898, 23.81], [8.381, 0.902, 23.809], [3.028, 7.297, 18.156], [8.378, 6.154, 23.807], [6.638, 3.754, 21.8], [4.882, 0.9, 23.802], [10.22, 7.666, 18.129], [4.882, 2.341, 22.277], [6.639, 9.004, 21.794], [10.356, 10.094, 14.86], [1.381, 7.59, 22.275], [1.38, 6.152, 23.807], [8.382, 7.592, 22.276], [3.168, 3.784, 19.667], [6.6, 6.39, 18.786], [1.49, 5.068, 19.512], [0.004, 1.546, 14.75], [2.711, 2.94, 17.94], [10.131, 10.252, 23.381], [3.099, 8.684, 19.637], [6.868, 3.257, 18.052], [6.471, 0.795, 16.957], [3.133, 6.476, 21.993], [6.634, 10.256, 23.38], [10.134, 9.005, 21.794], [9.004, 10.121, 16.298], [6.627, 8.36, 19.62], [5.419, 5.023, 16.339], [1.381, 2.343, 22.284], [8.383, 2.345, 22.282], [3.13, 10.252, 23.379], [8.386, 3.71, 23.759], [10.495, 2.58, 17.822], [8.454, 7.604, 20.137], [3.13, 5.005, 23.384], [6.635, 1.227, 21.99], [6.245, 8.813, 14.95], [4.883, 6.152, 23.81], [8.385, 8.959, 23.751], [6.427, 4.231, 19.631], [3.131, 9.004, 21.793], [4.804, 7.855, 20.25], [1.276, 8.038, 20.138], [3.737, 7.586, 11.034], [5.815, 2.887, 16.053], [3.942, 8.634, 13.451], [6.086, 6.23, 13.426], [3.631, 2.31, 15.41], [1.394, 2.481, 20.168], [2.512, 0.461, 13.822], [1.381, 3.203, 16.04], [9.142, 2.573, 14.365], [8.413, 1.584, 17.825], [7.894, 2.512, 15.536], [1.822, 5.511, 16.207], [3.724, 10.283, 12.71], [8.425, 4.957, 19.737], [4.064, 7.398, 15.681], [7.908, 7.267, 16.501], [7.835, 7.29, 14.337], [2.061, 7.014, 14.532], [10.157, 4.024, 14.84]]}, "structure_after_r2SCAN": {"cell_angstrom": [10.5, 10.5, 29.0], "elements": "O Si Si Si O O O Si O O O O O O O Si O O Si Si O O Si O O Si O O Si O Si O Si O Si O O O Si O O O O O Si Si O O O Si O O O O Si O O Si O O O O O Si O Si O Si Si Si O O O O O Hf O Hf O O Hf Hf Hf Hf Hf O O O Hf O O O O Hf O Hf O O O O O O O O O O O O O Hf O Hf Hf O Hf Hf O O O O Hf Hf O O O Hf O O Hf O Hf Hf Hf O O O Hf O O O O Hf O O O Dy Dy O O O O O Dy Al Dy O O Al O O O Dy Dy O", "tags": "11101010011010101100010010001110100001111110111101101010100001010011101011112111111121212122222122121222122212212221111121112221112222112212212111111111111111111111", "positions_angstrom": [[0.143, 9.946, 12.177], [6.578, 8.556, 10.436], [1.181, 9.88, 10.894], [6.634, 8.382, 7.448], [5.173, 0.75, 12.82], [3.826, 2.789, 8.762], [7.989, 8.354, 11.297], [9.465, 2.589, 8.215], [0.504, 2.255, 7.751], [8.27, 4.877, 13.458], [0.39, 8.683, 10.162], [0.215, 10.23, 7.709], [5.997, 6.978, 10.3], [9.564, 5.928, 6.028], [5.279, 9.186, 11.12], [0.152, 10.073, 6.073], [1.226, 8.425, 15.064], [6.703, 2.05, 10.978], [8.408, 1.641, 5.778], [4.251, 2.934, 7.223], [5.741, 6.997, 7.449], [4.148, 9.766, 15.466], [5.97, 5.375, 7.37], [7.142, 5.053, 6.306], [6.973, 4.67, 11.283], [5.689, 0.572, 6.04], [8.088, 7.968, 6.904], [10.138, 7.206, 8.338], [8.323, 1.857, 11.108], [2.339, 6.077, 12.181], [6.035, 5.363, 10.22], [8.391, 1.663, 7.413], [3.612, 3.58, 10.18], [6.766, 9.087, 8.89], [2.854, 0.858, 6.086], [1.548, 0.157, 5.414], [4.211, 0.313, 5.37], [1.195, 0.714, 9.943], [0.761, 7.251, 9.487], [8.801, 2.372, 12.538], [4.431, 5.032, 10.359], [10.231, 6.404, 13.91], [2.086, 4.009, 10.442], [4.683, 4.481, 6.923], [9.922, 4.876, 13.59], [4.661, 8.401, 14.734], [5.99, 3.268, 13.247], [9.146, 2.406, 9.806], [3.076, 2.492, 6.161], [3.089, 0.445, 15.064], [2.354, 7.19, 9.344], [6.43, 4.784, 8.806], [0.308, 6.017, 10.45], [9.149, 4.119, 7.819], [6.738, 4.694, 12.896], [2.651, 0.53, 7.696], [2.703, 9.476, 11.221], [9.586, 7.378, 6.805], [9.504, 0.503, 5.38], [8.792, 3.213, 5.38], [6.974, 1.133, 5.19], [4.183, 2.646, 11.351], [6.045, 9.573, 6.535], [5.53, 2.116, 12.102], [5.433, 1.809, 7.077], [8.686, 4.574, 6.325], [8.464, 0.236, 11.094], [9.009, 9.516, 11.969], [1.298, 5.122, 11.35], [1.196, 0.878, 8.33], [8.858, 9.17, 13.547], [10.424, 8.464, 5.908], [8.691, 1.953, 19.769], [7.972, 9.279, 18.555], [0.032, -0.267, 18.658], [10.136, 3.335, 19.317], [10.16, 0.762, 21.712], [1.63, 0.808, 18.182], [5.719, 8.124, 17.571], [1.788, 0.398, 16.122], [4.941, 6.076, 17.189], [9.973, 8.566, 19.363], [1.293, 5.9, 17.8], [8.634, 5.941, 17.889], [6.66, 4.541, 23.1], [4.546, 4.685, 18.766], [4.911, 8.493, 23.465], [4.944, 2.375, 19.919], [4.911, 7.125, 21.994], [0.338, 4.328, 12.371], [3.156, 3.291, 21.514], [6.66, 6.009, 21.706], [10.163, 3.29, 21.517], [10.159, 4.54, 23.103], [3.158, 0.761, 21.709], [7.159, 9.169, 16.51], [4.907, 3.244, 23.465], [1.412, 8.49, 23.466], [10.104, 4.675, 17.567], [10.159, 6.009, 21.71], [3.047, 10.055, 18.757], [1.412, 3.243, 23.477], [1.409, 0.432, 23.527], [8.41, 0.436, 23.526], [3.065, 6.896, 17.892], [8.406, 5.688, 23.524], [6.667, 3.288, 21.517], [4.911, 0.434, 23.519], [10.229, 7.248, 17.849], [4.91, 1.875, 21.993], [6.667, 8.538, 21.511], [10.515, 9.902, 14.767], [1.409, 7.124, 21.991], [1.409, 5.686, 23.524], [8.41, 7.127, 21.992], [3.211, 3.338, 19.392], [6.629, 5.956, 18.512], [1.527, 4.62, 19.299], [0.101, 1.364, 14.524], [2.738, 2.494, 17.681], [10.16, 9.787, 23.097], [3.124, 8.262, 19.37], [6.877, 2.87, 17.808], [6.474, 0.414, 16.752], [3.162, 6.01, 21.71], [6.662, 9.79, 23.096], [10.162, 8.539, 21.51], [9.073, 9.862, 16.128], [6.657, 7.92, 19.348], [5.47, 4.636, 16.081], [1.409, 1.877, 22.001], [8.412, 1.879, 21.998], [3.159, 9.786, 23.096], [8.415, 3.244, 23.475], [10.526, 2.177, 17.573], [8.486, 7.153, 19.846], [3.159, 4.539, 23.101], [6.664, 0.761, 21.706], [6.287, 8.548, 14.734], [4.912, 5.686, 23.527], [8.413, 8.493, 23.467], [6.445, 3.829, 19.378], [3.159, 8.538, 21.509], [4.832, 7.42, 19.966], [1.303, 7.556, 19.83], [3.726, 7.4, 10.998], [5.828, 2.493, 15.841], [4.006, 8.347, 13.232], [6.098, 6.083, 13.296], [3.626, 1.962, 15.221], [1.433, 2.016, 19.896], [2.626, 0.144, 13.552], [1.415, 2.876, 15.834], [9.183, 2.332, 14.252], [8.436, 1.21, 17.589], [7.938, 2.151, 15.398], [1.871, 5.158, 16.033], [3.934, 10.023, 12.456], [8.455, 4.524, 19.464], [4.125, 7.063, 15.449], [7.953, 6.928, 16.244], [7.929, 7.123, 14.09], [2.085, 6.688, 14.408], [10.128, 3.805, 14.752]]}, "notes_on_the_results": {"known_limit": "Where our DFT code holds a lanthanide's 4f shell in the core, it uses pslibrary's PAW files with an added f projector. That projector was set by agreement with VASP, so a repeat in VASP isn't wholly independent. "}, "run_times": ["melt and quench of 2 cells with the learned potential PET-MAD, 64 runs (164 atoms): 2,226 to 5,604 s each on 4 vCPUs (AMD EPYC, Intel Xeon).", "r²SCAN relaxation in our DFT code, 128 runs (164 atoms): 126 to 999 s each on 16 vCPUs (AMD EPYC, Intel Xeon).", "HSE06 single point in our DFT code, 4 runs (164 atoms): 630 to 1,630 s each on 16 vCPUs (AMD EPYC, Intel Xeon)."]}